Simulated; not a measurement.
{"formula": "Ag2HgSnSe4", "space_group": "Pmn2_1", "property": "dilute substitutional solute", "of": {"solute": "Si"}, "method": {"name": "r²SCAN+rVV10 supercell, relaxed in a fixed cell and corrected for its strain", "program": "dft", "known_error": "In pure non-magnetic metals, plain r²SCAN missed 22 measured heats of solution by 0.13 eV on average and up to 0.5, 32 changes of volume by 0.6 Å³ and up to 3.8, with transition metals' the worst, and 18 bindings with a vacancy by 0.07 eV and up to 0.2, and all three heats at saturation were 0.3 to 0.7 eV too high; no compound was checked."}, "notes": ["An element's sites are numbered in the order in which the structure lists them.", "The values leave out spin–orbit coupling.", "The remaining notes are on the crystal's structure and ground state.", "r²SCAN+rVV10 puts Cu's and Ag's filled d levels too high, so such a compound's gap is typically 0.6 to 1.1 eV too narrow, and can close."], "caution": "Some of these results are doubtful; see the notes after them.", "structure": {"cell": {"a": 8.386, "b": 7.45, "c": 7.073}, "sites": [["Ag", "4b", 0.2438, 0.1794, 0], ["Hg", "2a", 0, 0.3518, 0.4695], ["Sn", "2a", 0, 0.6678, 0.9791], ["Se", "2a", 0, 0.3489, 0.8529], ["Se", "2a", 0, 0.6828, 0.3408], ["Se", "4b", 0.2554, 0.1562, 0.3665]], "relaxed_in": "r²SCAN+rVV10", "starting_structure": "a measured one from the Crystallography Open Database"}, "values": {"replaces": "Sn", "heat_of_solution_from_its_element_eV": -1.42, "chemical_potential_of_the_replaced_atom_for_that_heat_from_its_element_eV": -1.24, "heat_of_solution_at_saturation_eV": 0.4, "change_of_volume_Å3_per_solute_atom": -16.9}, "ground_state": {"method": "r²SCAN+rVV10", "program": "dft", "energy_above_hull_meV_per_atom": 14, "magnetic_order": "none"}, "notes_on_the_results": {"notes": ["One atom of Si took the place of one of Sn or Hg or Ag or Se in a supercell of 48 atoms that repeats every 10.3 Å, and the atoms were relaxed in the fixed cell. Each of six unlike sites was calculated.", "Its heat of solution on Sn is −1.42 eV, counted from Si (space group Fd-3m), so dissolving it gives off heat. That is for the growth of the host that favours the solute most, with a chemical potential, counted from the element at 0 K, of −1.24 eV for Sn, in equilibrium with solid SnSe₂ from the Materials Project, solid Ag₈SnSe₆ from the Materials Project and solid AgSe₂ (structure by analogy). The heat would be 0.40 eV on Hg, 0.95 eV on Ag, 1.63 eV on Se2, 1.64 eV on Se1 and 2.17 eV on Se3, in the growth that favours each. So those differences needn't be site preferences. The Si prefers the site of Sn to that of Hg by 1.82 eV where the host is grown poorest in Sn or Hg or Ag, and the site of Sn to that of Hg by 1.67 eV where it is poorest in Se. At saturation the heat on Sn is 0.40 eV, with chemical potentials, counted from the elements at 0 K, of −1.53 eV for Si and −0.95 eV for Sn, in equilibrium with solid Ag₈SnSe₆ from the Materials Project and solid Ag₈SiSe₆ from Alexandria. That heat depends on how stable solid Ag₈SiSe₆ really is, for which only a predicted structure was used. The higher the heat at saturation, the less dissolves.", "With the Si on Sn, relaxing moves the nearest atoms: 4 Se by 0.25 Å inwards on average. The Si stays on the site, and as nearest neighbours has 4 Se at 2.30 Å. By the cell's stress and the host's bulk modulus, each atom of Si would shrink the crystal by 16.9 Å³, or 61% of a mean atom's volume. For the fixed cell's strain, 0.02 eV has been taken off its energy there. For a large misfit, larger cells changed the heats by up to 0.2 eV in our three tests, and may change them by more. This state has no moments, and no run started with one on the solute.", "With the Si on Hg, a check fails. Of the 26 atoms over 5.1 Å away, it moves 1 by more than the 0.5 Å that is allowed. The largest such move is Se's 0.63 Å, so the supercell may be too small for it, or the crystal unstable. With the Si on Ag, a check fails. Of the 24 atoms over 5.0 Å away, it moves 4 by more than the 0.5 Å that is allowed. The largest such move is Ag's 0.57 Å, so the supercell may be too small for it, or the crystal unstable. With the Si on Se2, a check fails. Of the 24 atoms over 5.0 Å away, it moves 1 by more than the 0.5 Å that is allowed. The largest such move is Ag's 0.55 Å, so the supercell may be too small for it, or the crystal unstable. With the Si on Se1, a check fails. Of the 24 atoms over 5.1 Å away, it moves 1 by more than the 0.5 Å that is allowed. The largest such move is Ag's 0.57 Å, so the supercell may be too small for it, or the crystal unstable. That bears only on a much dearer site's figure.", "No site between the atoms was calculated. Each cell was relaxed again after the Si had been pushed 0.3 Å off its place, so that no symmetry could hold it. That gained no more than 0.02 eV. A lower form may still have been missed. Zero-point motion and the entropy of vibrations are left out.", "Only the neutral solute was calculated. The host's bands only touch or overlap slightly, so the real crystal may have a gap, and a charged solute may then cost less."]}, "run_times": {"this_property": ["Choice of a supercell: 2 s on 16 vCPUs (Intel Xeon).", "r²SCAN+rVV10 single point (16 atoms, 360 k-points): 2.1 min on 16 vCPUs (AMD EPYC).", "r²SCAN+rVV10 single point, 18 runs: from 98 s (48 atoms, 18 k-points, spin-polarised) to 9.8 min (48 atoms, 120 k-points, spin-polarised) on 16 vCPUs (AMD EPYC), summing to 66 min.", "r²SCAN+rVV10 relaxation in a fixed cell, 19 runs (48 atoms, 18 k-points): from 89 s (8 steps) to 5.2 min (23 steps) on 16 vCPUs (AMD EPYC), summing to 49 min.", "Together these used 31 vCPU-hours.", "Its runs, timed or not, include those on the perfect crystal, but not any shared ones behind its elements' energies and its competing phases."]}}